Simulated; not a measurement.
{"property": "capture of carriers at a defect's level", "host": "monoclinic ZrO₂", "formula": "ZrO2", "space_group": "P2_1/c", "defect": "vanadium (V, which isn't a vacancy) on a site of Zr", "symbol": "V_Zr", "level": "(+1/0)", "series": ["Capture at the levels of V_Zr in monoclinic ZrO₂", "Capture at the (+1/0) level of V_Zr in monoclinic ZrO₂, alone and with a neighbouring defect", "Capture at the (+1/0) level of defects on a site of Zr in monoclinic ZrO₂", "Capture at the (+1/0) level of V on a cation's site, in several hosts"], "method": "Every value is calculated by DFT, and not measured, in our plane-wave PAW DFT code. Each is under its method's name: the screened hybrid HSE06; DD-r²SCAN, which is r²SCAN with a share of 1/ε∞ = 0.206 of unscreened exact exchange; the middle-range hybrid HISS; or plain r²SCAN, whose gap is too narrow. The cell has 144 sites, on r²SCAN's lattice, with one mean-value k-point and smooth cutoffs centred on 510 eV (HSE06 and HISS) and 540 eV (DD-r²SCAN and r²SCAN). Each charge's start came from a search of many sites, shapes and spins in r²SCAN and HSE06. HSE06 relaxed those starts. To find two states that a downhill path joins, one charge's structure is then given the other charge and relaxed. Each method relaxed both states at those spins, and followed each along the line through the minima, with closed shells kept unpolarised. Lower electronic states were searched for at both minima's structures, and not at the other points. The points take a looser SCF tolerance than the default, which moved a test's energy by under 0.2 meV. Where the carrier leaves its orbital on the defect, the difference of the two curves is extended as a straight line. Levels have Kumagai and Oba's correction (Phys. Rev. B 89, 195205), and count from that method's own band edges. The ions beyond the cell are added, as a second vibration that a point charge displaces, to the relaxation energies, Huang–Rhys factors, light, barriers and cross-sections. Cross-sections follow Alkauskas, Yan and Van de Walle (Phys. Rev. B 90, 075202), on each method's anharmonic curves. All take HSE06's electron–phonon coupling with the bands within 26 meV of the edge, uncorrected for the cell's charge, and a point charge's Sommerfeld factor at HSE06's harmonic mean mass. That analysis is by our own code. There is no spin–orbit coupling, dispersion term, vibrational entropy or narrowing of the gap by vibrations.", "lab_check": {"result": "This kind missed most of the marks that were set before it was compared with measurements. Only its levels passed. The figures are HSE06's, mostly for Si, Ge and GaN, and no gate oxide or silicon nitride was checked.", "levels": "Passed in HSE06 and DD-r²SCAN, and missed in the other two. 55 of 57 were found, and missed by 0.13 eV on average (10% of the gap), and by up to 0.67. DD-r²SCAN's missed by 0.13, HISS's by 0.18 and r²SCAN's by 0.28. Differences within a host missed by 0.14 eV, which is 90% of their mean size, though those over 0.2 eV had the right sign in 93% of pairs. The only three in oxides (Ga₂O₃ and ZnO) were all about 0.4 eV too shallow (34 to 71% of their depth). HSE06's gaps of GaN and AlN are 8% too narrow, and the other hybrids' 5 to 16% too wide. Oxides' gaps may be further off.", "relaxation_energies": "Missed. 20 were too large by 0.17 eV on average (53% of the measured mean), as an offset and not a factor, and the other hybrids' were larger still. In GaN about 0.07 eV of that comes from how the measured ones are defined. Changes within a host were good to 28%, and those over 0.1 eV had the right sign in 96% of pairs. Ten phonon energies were 37% too low, largely as they leave out the ions beyond the cell.", "light": "Missed. All 16 energies were too low, by 0.45 eV on average (17%; DD-r²SCAN's missed by 12% and HISS's by 11%) and by up to 1.3 in ZnO, though changes over 0.2 eV within a host all had the right sign. Ten widths in GaN were within 11% on average, but their order was unreliable.", "cross_sections": "Missed badly. 30 of 44 got a value. The 16 that release under three times their relaxation energy were off by a median factor of 10, and by up to 10⁵. The other 14 were off by a median factor of about 6,000, and by up to 10¹⁰ or more, nearly all too low, as were all 7 at attractive centres.", "barriers": "Missed. The cross-sections' own had a value for only 11, which missed by 0.02 eV on average, or as much as their size. Of the 16 classical barriers on the curves, 8 were under 0.1 eV, and the rest were 0.12 to 2.3 eV. So a high barrier or a small cross-section here doesn't show that the real capture is slow."}, "known_error": "A random sample, of 69 levels of 25 defects, was repeated in HSE06 in a cell about twice as large, at one k-point. In gaps over 2 eV the levels moved by 0.3% of the gap on average, the relaxation energies by 1.5% of their mean and the barriers by 5% of theirs. In narrower gaps those were 1.3%, 7% and 27%, the last mostly in a few cases. Cross-sections typically moved under twofold, but at worst by over 10⁵ (in Ge). By the later, fuller set of those repeats, about one in nine distances between the minima, and one in seven Huang–Rhys factors, moved by 10% or more. Searching 26 crossings in all coordinates changed their barriers by about 20% of their mean, and lowered 5 by over 0.1 eV. In a small cell, VASP's HSE06 repeated 172 sums of the two relaxation energies to 0.3% of their mean in the wider gaps, and to 0.5% in the narrower. In one more it ended in another electronic state, and was 55% higher. A barrier that rests on an extended curve is rough. Searching 47 defects again, with three times the random moves, found a state that was over 0.1 eV lower at 5 of their 154 stable charges (3%), all in oxides.", "definitions": "Q is the mass-weighted distance along the straight line from the higher charge's minimum (x = 0) to the lower's (x = 1). A charge's relaxation energy is its energy at the other's structure above its own minimum. Its phonon energy is from the cell's curvature along Q about that minimum, and its Huang–Rhys factor counts the phonons in its relaxation. A barrier on the curves is the least classical energy at which the two states meet, with the carrier at its band's edge. Tunnelling or a crossing off the line can make a real activation energy far lower, and a repulsive centre's field adds to it. Marcus's is (released − λ)²/4λ, for the mean relaxation energy λ, where the two are within twofold. A capture is inverted if it releases more than the final charge's relaxation energy. Light's energies are vertical ones, between the level and that band's edge. They're given where they lie in the gap and both charges keep the carrier on the defect, and don't show that it glows. A width is at half height, for a Gaussian. It takes one vibration along the line for all those in the cell, and so is narrower than they would give wherever soft and stiff ones both take part. A cross-section is for direct capture by many phonons alone, into one final structure, and is the coefficient over √(3kT/m), with the density-of-states mass. It leaves out capture through excited or hydrogen-like states, other vibrations, Auger capture and light, so a real one can be far larger. The carrier is taken to be in its band, though many oxides trap holes by themselves. A host's atom between the sites, with an empty site beside it, has sometimes just swung aside by about 1 Å, with its bonds whole. A small v is a vacancy.", "notes_with_values_in_HSE06_unless_they_name_another_method": ["In this host HSE06 traps a hole with no defect, about 0.18 eV from its band's edge. So a defect binds one only by as much as its level is deeper than that."], "band_gap_eV": {"HSE06": 5.29, "DD-r²SCAN": 6.01, "HISS": 6.14, "r²SCAN": 4.15}, "level_above_valence_band_eV": {"HSE06": 1.8, "DD-r²SCAN": 2.02, "HISS": 1.82, "r²SCAN": 1.52}, "distance_between_the_minima_u½Å": {"HSE06": 2.58, "DD-r²SCAN": 2.51, "HISS": 2.61, "r²SCAN": 2.95}, "longest_move_of_an_atom_Å": {"HSE06": 0.33, "DD-r²SCAN": 0.32, "HISS": 0.33, "r²SCAN": 0.31}, "part_of_each_relaxation_energy_from_ions_beyond_the_cell_eV": 0.27, "states": [{"charge": 1, "net_spin_μB": 0, "structure_in_HSE06": "One V lies on a 7-fold site of Zr, with 6 O at 1.69 to 2.41 Å.", "relaxation_energy_eV": {"HSE06": 1.06, "DD-r²SCAN": 1.08, "HISS": 1.17, "r²SCAN": 0.89}, "phonon_energy_meV": {"HSE06": 40, "DD-r²SCAN": 41, "HISS": 42, "r²SCAN": 30}, "Huang_Rhys_factor": {"HSE06": 23.0, "DD-r²SCAN": 23.0, "HISS": 25.0, "r²SCAN": 24.0}}, {"charge": 0, "net_spin_μB": 1, "structure_in_HSE06": "One V lies on a 7-fold site of Zr, with 6 O at 1.74 to 2.35 Å.", "relaxation_energy_eV": {"HSE06": 1.26, "DD-r²SCAN": 1.29, "HISS": 1.38, "r²SCAN": 1.08}, "phonon_energy_meV": {"HSE06": 33, "DD-r²SCAN": 34, "HISS": 34, "r²SCAN": 28}, "Huang_Rhys_factor": {"HSE06": 33.0, "DD-r²SCAN": 33.0, "HISS": 36.0, "r²SCAN": 32.0}}], "electron_capture": {"reaction": "V_Zr(+1) + e⁻ → V_Zr(0)", "centre": "attractive", "energy_released_eV": {"HSE06": 3.49, "DD-r²SCAN": 3.99, "HISS": 4.31, "r²SCAN": 2.63}, "barrier_rests_on_an_extended_curve_in": "HSE06, DD-r²SCAN, HISS and r²SCAN", "Marcus's_barrier_eV": {"HSE06": 1.17, "DD-r²SCAN": 1.66, "HISS": 1.8, "r²SCAN": 0.68}, "emitted_light_eV": {"HSE06": 2.23, "DD-r²SCAN": 2.7, "HISS": 2.93, "r²SCAN": 1.55}, "its_width_at_0_K_eV": {"HSE06": 0.6, "DD-r²SCAN": 0.61, "HISS": 0.63, "r²SCAN": 0.51}, "absorbed_light_that_frees_the_carrier_eV": {"HSE06": 4.55, "DD-r²SCAN": 5.07, "HISS": 5.49, "r²SCAN": 3.52}, "doubts_on_the_cross_section": "The coupling along the line is very weak, as it is where symmetry forbids it, so other vibrations, or a band just past the edge, may carry the capture. An attractive centre often captures much faster through its hydrogen-like states.", "direct_multiphonon_cross_section_at_300_K_cm²": {"HSE06": 2.3e-24, "DD-r²SCAN": "under 1e-24", "HISS": "under 1e-24", "r²SCAN": 4.9e-21}, "in_HSE06": {"coupling_eV_per_u½Å": 0.0028, "coupling_taken_at": "V_Zr(0)", "Sommerfeld_factor_at_300_K": 9.7, "coefficient_at_300_K_cm³_per_s": 1.5e-17, "cross_section_cm²": {"150 K": "under 1e-24", "450 K": 2.4e-23}, "its_activation_energy_near_300_K_eV": 0.12}}, "hole_capture": {"reaction": "V_Zr(0) + h⁺ → V_Zr(+1)", "centre": "neutral", "energy_released_eV": {"HSE06": 1.8, "DD-r²SCAN": 2.02, "HISS": 1.82, "r²SCAN": 1.52}, "Marcus's_barrier_eV": {"HSE06": 0.09, "DD-r²SCAN": 0.15, "HISS": 0.06, "r²SCAN": 0.07}, "emitted_light_eV": {"HSE06": 0.74, "DD-r²SCAN": 0.94, "HISS": 0.65, "r²SCAN": 0.63}, "its_width_at_0_K_eV": {"HSE06": 0.48, "DD-r²SCAN": 0.48, "HISS": 0.5, "r²SCAN": 0.44}, "absorbed_light_that_frees_the_carrier_eV": {"HSE06": 3.06, "DD-r²SCAN": 3.31, "HISS": 3.2, "r²SCAN": 2.6}, "doubts_on_the_cross_section": "With the coupling at V_Zr(0) instead, HSE06 gives 4.5e-18 cm².", "direct_multiphonon_cross_section_at_300_K_cm²": {"HSE06": 1.1e-16, "DD-r²SCAN": 1.2e-17, "HISS": 3.8e-16, "r²SCAN": 2.7e-16}, "its_range_among_the_hybrids_in_decades": 1.5, "in_HSE06": {"coupling_eV_per_u½Å": 0.016, "coupling_taken_at": "V_Zr(+1)", "Sommerfeld_factor_at_300_K": 1.0, "coefficient_at_300_K_cm³_per_s": 7.1e-10, "cross_section_cm²": {"150 K": 7.7e-17, "450 K": 1.8e-16}, "its_activation_energy_near_300_K_eV": 0.03}}, "agreement_between_methods": {"the_level_lies": {"in the gap's lower half": "HSE06, DD-r²SCAN, HISS and r²SCAN"}, "the_lower_barrier_on_the_curves_is": {"the hole's": "HSE06, DD-r²SCAN, HISS and r²SCAN"}, "the_electron's_capture_is": {"inverted": "HSE06, DD-r²SCAN, HISS and r²SCAN"}, "the_hole's_capture_is": {"inverted": "HSE06, DD-r²SCAN, HISS and r²SCAN"}, "range_of_λ_among_the_hybrids_as_percent_of_its_mean": 10}, "atoms_in_HSE06": {"orbital_that_takes_the_carrier": "By Löwdin's projections at x = 0.5 and one k-point, which can make like atoms differ, it has 78% on V1 (mostly d) and 6% on O2 (mostly p), and 0% on the half of the atoms that is furthest from the defect.", "bonds_and_near_distances_that_change_most_Å_from_+1_to_0": ["O3–V1 1.858 → 2.240", "O3–Zr5 2.709 → 2.340", "Zr3–O2 2.222 → 2.094", "Zr1–O3 2.262 → 2.141", "Zr2–O3 2.367 → 2.247", "Zr4–O1 2.398 → 2.279"], "columns": "atom | place at x = 0, in Å from the defect's middle | move to x = 1, in Å | moments at x = 0 and 1, in μB | Bader charges likewise", "nearest_atoms": ["V1 | 0.00 0.00 0.00 | -0.02 -0.07 -0.05 | 0.00 0.96 | 2.43 2.25", "O1 | -0.82 -1.26 0.77 | -0.06 -0.08 0.00 | 0.00 -0.04 | -1.08 -1.18", "O3 | 0.83 1.10 1.24 | 0.01 0.25 0.21 | 0.00 0.01 | -1.25 -1.36", "O4 | -0.54 -0.61 -1.76 | -0.03 -0.04 0.01 | 0.00 0.01 | -1.25 -1.25", "O5 | 1.59 -1.03 -0.74 | 0.07 -0.06 -0.08 | 0.00 0.01 | -1.33 -1.36", "O6 | 1.33 1.60 -1.21 | -0.05 -0.05 0.06 | 0.00 0.00 | -1.35 -1.37", "O7 | 1.48 -1.31 2.00 | -0.04 0.09 -0.09 | 0.00 0.01 | -1.33 -1.35", "Zr1 | 2.41 2.53 0.47 | -0.03 -0.01 0.05 | 0.00 0.00 | 2.74 2.73", "Zr2 | 2.02 0.33 3.14 | -0.03 0.06 -0.01 | 0.00 0.00 | 2.73 2.73", "Zr3 | -2.74 2.63 0.56 | 0.04 -0.04 -0.02 | 0.00 0.00 | 2.74 2.73", "Zr4 | -2.75 -2.65 0.51 | 0.02 0.01 0.01 | 0.00 0.00 | 2.73 2.73", "Zr5 | -0.28 3.05 2.76 | 0.05 -0.05 -0.04 | 0.00 0.00 | 2.71 2.73"]}, "curves_in_HSE06": {"columns": "x | Q in u½Å | the cell's energy in eV above its own minimum, of V_Zr(+1) | of V_Zr(0). Brackets mark a point that the curve leaves out, as one charge's electrons are changing their state there or before it, and a dash one that wasn't obtained.", "points": ["-1.05 | -2.71 | 2.657 | –", "-0.83 | -2.15 | 1.453 | –", "-0.60 | -1.55 | 0.648 | (3.127)", "-0.37 | -0.96 | 0.215 | 2.109", "0.00 | 0.00 | 0.000 | 0.989", "0.25 | 0.64 | 0.068 | 0.521", "0.50 | 1.29 | 0.239 | 0.220", "0.75 | 1.93 | 0.484 | 0.053", "1.00 | 2.58 | 0.790 | 0.000", "1.40 | 3.61 | 1.415 | 0.139", "1.83 | 4.71 | 2.329 | 0.634", "2.20 | 5.66 | 3.455 | 1.459", "2.52 | 6.51 | 4.898 | 2.672"]}, "host_crystal": {"primitive_cell_Å": ["5.1534 0.0000 -0.0098", "0.0000 5.2249 0.0000", "-0.8617 0.0000 5.2606"], "supercell_matrix": [[-1, -2, -1], [1, -2, 1], [-2, 1, 1]], "nearest_image_Å": 12.5, "means_over_directions_in_r²SCAN": {"optical_permittivity": 4.86, "static_permittivity": 20.1, "mean_longitudinal_optical_phonon_meV": 87}, "masses_of_one_band_and_valley_in_HSE06": {"electron": {"density_of_states": 3.1, "harmonic_mean": 1.4}, "hole": {"density_of_states": 3.3, "harmonic_mean": 2.6}}}, "run_times": ["HSE06 relaxation and search for lower electronic states in our DFT code, 3 runs (144 atoms): 24 to 39 s each on one H100.", "HSE06 in our DFT code: both charges' relaxations, the points of both curves, and the searches for lower electronic states (144 atoms): 203 s on one H100.", "HSE06 relaxation of the perfect supercell, and band edges in the primitive cell, in our DFT code (144 atoms): 16 s on one H200.", "HSE06 electron–phonon couplings with the band edges in our DFT code (144 atoms): 140 s on one H100.", "DD-r²SCAN in our DFT code: both charges' relaxations, the points of both curves, and the searches for lower electronic states (144 atoms): 243 s on one H100.", "DD-r²SCAN relaxation of the perfect supercell, and band edges in the primitive cell, in our DFT code (144 atoms): 24 s on one H200.", "HISS in our DFT code: both charges' relaxations, the points of both curves, and the searches for lower electronic states (144 atoms): 255 s on one H100.", "HISS relaxation of the perfect supercell, and band edges in the primitive cell, in our DFT code (144 atoms): 33 s on one H200.", "r²SCAN in our DFT code: both charges' relaxations, the points of both curves, and the searches for lower electronic states (144 atoms): 981 s on 32 vCPUs (AMD EPYC 9755).", "r²SCAN relaxation of the perfect supercell, and band edges in the primitive cell, in our DFT code (144 atoms): 12 s on 32 vCPUs (AMD EPYC)."]}